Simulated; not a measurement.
{"formula": "Be2(BO3)F", "space_group": "R-3c", "property": "band gap", "method": {"name": "HSE06, without phonons or spin–orbit coupling, but for the values that name the coupling", "program": "dft"}, "structure": {"cell": {"a": 4.438, "c": 24.951}, "sites": [["Be", "12c", 0, 0, 0.0629], ["B", "6a", 0, 0, 0.25], ["O", "18e", 0.3087, 0, 0.25], ["F", "6b", 0, 0, 0]], "relaxed_in": "r²SCAN", "starting_structure": "a measured one from the Crystallography Open Database"}, "values": {"band_gap_eV": 8.16, "gap_type": "direct", "valence_top_at": "Γ", "conduction_bottom_at": "Γ", "least_direct_gap_eV": 8.16, "band_gap_with_spin_orbit_eV": 8.16}, "ground_state": {"method": "r²SCAN", "program": "dft", "energy_above_hull_meV_per_atom": 0, "band_gap_eV": 6.87, "magnetic_order": "none"}, "notes_on_the_results": {"notes": ["Spin–orbit coupling doesn't change the gap in r²SCAN on this structure, and so is taken not to change HSE06's."], "on_the_method": {"known_error": "In our tests on 19 crystals other than halides to which it gave over 6 eV, HSE06 missed the measured gap, mostly an edge of absorption, by 0.65 eV on average, and was usually too narrow."}}, "run_times": {"this_property": ["HSE06 single point with band energies (14 atoms, 49 k-points, bands at 3 k-points): 11 s on 16 vCPUs (AMD EPYC).", "r²SCAN+SOC single point with band energies (14 atoms, 64 k-points, with a search for the band edges over many further k-points): 6 s on 16 vCPUs (AMD EPYC).", "Together these used 4.5 vCPU-minutes.", "Of these, the runs added for a study of the band edges with spin–orbit coupling (methods run: r²SCAN+SOC) used 96 vCPU-seconds.", "A calculation may also rest on runs that weren't added for it."]}}